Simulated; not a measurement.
{"formula": "HoCo12B6", "space_group": "R-3m", "property": "electric field gradients and quadrupole couplings", "method": {"name": "r²SCAN", "program": "our DFT code", "known_error": "In our tests on 74 crystals, none a known magnet or with a U, 83 quadrupole couplings lay typically 10% from the measured ones, but small ones can be far off, and in four salts with nearly degenerate d orbitals Fe's Mössbauer splittings were mostly 1.6 to 3 times too large."}, "notes": ["The gradients are for atoms at rest. Vzz is the tensor's principal value of largest size. A coupling is the size of eQVzz/h, for the isotope's tabulated quadrupole moment Q (Stone, IAEA, INDC(NDS)-0833, 2021). A site's number counts its element's sites in the structure's order.", "The gradients are those of the magnetic state, whose order, uneven filling of the orbitals or slight distortion can give a site a gradient or an asymmetry that the structure's symmetry forbids. Where it makes a site's atoms differ, the largest is given. An NQR line leaves out the hyperfine field of that order, which would split it.", "In our tests on five metals of lanthanides with 4f in the core, each relaxed in both codes, our DFT code's and VASP's gradients at atoms other than the lanthanide and Pt differed by up to a quarter, and small ones and their asymmetries by more.", "Any hyperfine field from the 4f moments of Ho is left out.", "The remaining notes are on the crystal's structure and ground state.", "Ho is calculated as trivalent, with its 4f electrons held in the core, so their moment and levels are left out. Its PAW file is pslibrary's, regenerated with an added f projector that was set by agreement with VASP.", "r²SCAN puts the magnetic metals Cr, Fe and Co too low in energy beside many of their compounds, so one that has been made can seem unstable, most of all where that element is among its competing phases.", "r²SCAN can give a metal moments that are too large, or that the real one lacks, and can choose the wrong order."], "caution": "Some of these results are doubtful; see the notes after them.", "values": {"sites": {"Ho": {"Vzz_1e21_V_per_m2": null}, "Co1": {"Vzz_1e21_V_per_m2": 2.52, "asymmetry": 0.77, "isotope": "59Co", "quadrupole_coupling_size_MHz": 25.6, "highest_NQR_line_MHz": 5.14}, "Co2": {"Vzz_1e21_V_per_m2": -3.2, "asymmetry": 0.26, "isotope": "59Co", "quadrupole_coupling_size_MHz": 32.5, "highest_NQR_line_MHz": 6.92}, "B": {"Vzz_1e21_V_per_m2": 0.73, "asymmetry": 0.67, "Vzz_axis": "at 68° to its shortest bond (to Co)", "isotope": "11B", "quadrupole_coupling_size_MHz": 0.721, "highest_NQR_line_MHz": 0.386}}}, "structure": {"cell": {"a": 9.332, "c": 7.346}, "sites": [["Ho", "3a", 0, 0, 0], ["Co", "18g", 0.3676, 0, 0.5], ["Co", "18h", 0.0905, 0.9095, 0.3664], ["B", "18h", 0.1495, 0.8505, 0.6193]], "relaxed_in": "r²SCAN", "starting_structure": "a calculated one from the Materials Project"}, "ground_state": {"method": "r²SCAN", "program": "our DFT code", "energy_above_hull_meV_per_atom": 26, "magnetic_order_without_4f_moments": "ferromagnetic"}, "notes_on_the_results": {"notes": ["In 10²¹ V/m², Vzz comes out as −4.97 (asymmetry 0.00) at Ho. That isn't given as a value, since the 4f electrons are frozen as a round shell, which leaves out their own gradient.", "By Löwdin's projections, B's p orbital along the axis of Vzz holds 0.91 electrons, and the two across it 0.96 each on average. These counts move charge from anions to cations, so they compare only between sites with like neighbours, and to about 0.03 electron. In our tests an imbalance of under 0.2 electron followed the gradient poorly.", "At Co1 and Co2, a coarser mesh of k-points may change the gradient by up to a quarter, or by 0.04 × 10²¹ V/m² where it is small."]}, "run_times": {"this_property": ["Our DFT code, r²SCAN single point with electric field gradients, 2 runs (19 atoms, spin-polarised): 49 s (540 k-points) and 83 s (11×11×11 k-mesh) on 16 vCPUs (AMD EPYC).", "Our DFT code, r²SCAN single point (19 atoms, 1,024 k-points, spin-polarised): 70 s on 16 vCPUs (AMD EPYC).", "Together these used 54 vCPU-minutes."]}}